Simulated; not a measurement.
{"formula": "MgS", "space_group": "Fm-3m", "property": "the electronic permittivity and Born charges in a chosen functional, on the same structure", "method": {"name": "the electrons' response, starting from the crystal as relaxed in r²SCAN", "program": "our DFT code", "settings": {"functional": "hse06"}, "run_in": "HSE06", "as_run": ["Our DFT code calculated the response to a field by perturbation theory in HSE06, on the structure from r²SCAN."], "by_quantity": ["birefringence: HSE06, on the structure from r²SCAN, of the electrons alone, at long wavelengths; in size", "electronic permittivity: HSE06, on the structure from r²SCAN", "refractive index: HSE06, on the structure from r²SCAN, of the electrons alone, at long wavelengths"], "in_general": "Perturbation theory in the chosen functional, with no U, gives the electrons' response to a uniform field, with local fields and exchange and correlation. The structure and magnetic order stay the ground state's, so a difference between functionals is the electrons' alone. Against about 20 crystals' measurements, the mean permittivity in PBEsol was typically 10% high, in r²SCAN 4% high and in HSE06 2% off, more at narrow gaps. Our DFT code, or in a repeat VASP, gives the permittivity and the Born charges, and our own scripts impose the crystal's symmetry and the charges' sum rule, and take square roots for the indices."}, "notes": ["Our DFT code calculated the response to a field by perturbation theory in HSE06, on the structure from r²SCAN."], "values": {"electronic_permittivity_in_HSE06": 4.95, "refractive_index_in_HSE06": 2.225, "birefringence_in_HSE06": 0}, "structure": {"cell": {"a": 5.204}, "sites": [["Mg", "4a", 0, 0, 0], ["S", "4b", 0.5, 0.5, 0.5]], "relaxed_in": "r²SCAN", "starting_structure": "a measured one from the Crystallography Open Database"}, "notes_on_the_results": {"notes": ["Electronic permittivity ε∞, with the ions held: 4.95. Well below the gap and above the vibrations, the mean gives a refractive index of 2.225.", "Born charges in e, as means over directions: Mg +2.34, S −2.34."]}, "run_times": {"this_calculation": ["Our DFT code, HSE06 single point (2 atoms, 4×4×4 k-mesh): 19 s on 16 vCPUs (Intel Xeon).", "Our DFT code, HSE06 DFPT permittivity and Born charges with their ground state (2 atoms, 4×4×4 k-mesh, 4×4×4 k-mesh for the field's response in a reduced basis, 4×4×4 k-mesh for the exact exchange in that response): 22 s on 16 vCPUs (Intel Xeon).", "Together these used 11 vCPU-minutes."]}}